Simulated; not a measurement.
{"material": "amorphous SiO₂/largely crystalline HfO₂ with an oxide layer of 50% Dy and 50% W", "family": "dipole layers between amorphous silica and largely crystalline hafnia", "design": {"dopant": "Dy", "codopant": "W", "share": 50}, "added_cations_1e14_per_cm2": {"Dy": 3.63, "W": 3.63}, "method": "Learned potentials made this structure. NEP89 quenched the two films, and PET-MAD relaxed them, and then, with every mass set to 25 u, melted the middle of the stack at 5000 K, held it at 3200 K for 4.5 ps, cooled it to 1400 K in 9 ps and then to 100 K, and relaxed it. r²SCAN in our DFT code at 500 eV (PAW, Γ point, dipole correction) then relaxed it for up to 12 steps, towards 0.12 eV/Å. Atoms tagged 0 stayed where the potentials put them, and those tagged 2 moved as one body. The undoped stacks' and crystalline oxides' values were calculated beforehand in our DFT code, with the same PAW files. A threshold shift is the vacuum step of a blank, which is the same stack with a layer of HfO₂, less this stack's. The learned potential is poor for open 4f shells, so it melted Y in place of Dy, and only the DFT relaxation tells the two apart. There Dy is trivalent, with its 4f electrons held in the core, so their levels are left out of the gap.", "check_against_measurements": "This method missed its check: for six elements, differences between mean shifts were 0.32 V off, where 0.25 was allowed and predicting no change gives 0.44. That supports a large change's direction, and not its size. The other quantities are unchecked. Measured with Dy alone, in other stacks: about −0.25 V from a 1 nm cap, of which an unknown share reached the interface (Van Elshocht et al., Journal of Vacuum Science and Technology B 27, 209, 2009). No measured shift was compared for W.", "limits": "There is no silicon channel, gate metal or fixed charge, and the layer was put at the interface by hand. The potentials have no explicit long-range electrostatics. PET-MAD's energies favour large dipoles more than r²SCAN's do, so it probably exaggerates differences between layers. The slab's free faces can set its gap. The melt's height is fixed by an assumed volume for each oxide, which the added thickness mostly repeats.", "note": "This is one small glass. Its step scatters from glass to glass by 0.6 to 1.2 V, depending on the layer, so only the mean of many is a prediction. A state's shares are as our DFT code divides it among the atoms, and another division would give other shares.", "caution": "Some of these results are doubtful; see the notes after them.", "zero_of_the_shifts": "The blank only adds HfO₂ to HfO₂, which should shift nothing, yet its vacuum step lies 0.26 ± 0.05 V from that of the stack with no layer, for an unknown cause. So the zero of these shifts is unsure by about that much, and those from the blank were mostly more negative than the measured ones.", "threshold_shift_of_all_cells_V": {"mean": -0.297, "standard_error": 0.073, "cells": 128, "mean_from_the_stack_with_no_layer": -0.032}, "r2SCAN": {"vacuum_step_hafnia_less_silica_eV": -1.839, "slab_gap_eV": 2.89, "highest_filled_state_shares": {"Si": 0.02, "O": 0.96, "Hf": 0.01, "W": 0.0, "Dy": 0.0}, "lowest_empty_state_shares": {"Si": 0.0, "O": 0.39, "Hf": 0.02, "W": 0.55, "Dy": 0.03}, "threshold_shift_V": -0.243, "largest_force_left_eV_per_angstrom": 1.044, "dopants": {"Dy": {"effective_coordination_number": 5.79, "oxygen_bond_angstrom": 2.292, "share_of_its_oxygens_on_Si": 0.14, "share_of_its_oxygens_on_Hf": 0.52}, "W": {"effective_coordination_number": 4.42, "oxygen_bond_angstrom": 1.828, "share_of_its_oxygens_on_Si": 0.22, "share_of_its_oxygens_on_Hf": 0.33}}, "Si_O_Si_bridges": 43, "oxygens_on_one_Si": 10, "O_O_bonds": 0}, "structure_from_the_learned_potentials": {"cell_angstrom": [10.5, 10.5, 30.0], "elements": "Si Si Si O O Si O Si O O O O O Si O Si O Si O O O Si O O Si O O O O O Si Si Si O Si Si O Si O O O O Si O Si O O O O O Si Si O O O Si Si O O O Si O O Si O O O O O O O O Hf O O O Hf O O O O O O O O O O O Hf Hf O O O O Hf O Hf Hf Hf Hf Hf O O O O Hf O Hf O Hf Hf O O O O Hf O O Hf O Hf Hf Hf O O Hf Hf O Hf Hf O O O O Hf O O O O O O O O O O O O W W O O O O O O Dy O Dy O O W O O Dy Dy O O W O O", "tags": "10000010011110101010001000001111110011000001101000111111111011110110100012221221221222211111122111212121121212221121112221122111221221211122122111111111111111111111111111", "positions_angstrom": [[4.396, 5.215, 11.721], [4.351, 6.326, 8.914], [2.448, 8.462, 8.066], [2.838, 4.144, 6.226], [7.627, 9.33, 5.368], [5.653, 1.527, 7.815], [5.23, 0.656, 9.092], [7.677, 0.293, 6.062], [6.146, 0.677, 6.496], [7.847, 7.669, 12.75], [8.424, 5.266, 12.595], [3.926, 6.125, 10.455], [3.829, 9.678, 10.928], [7.079, 5.138, 6.168], [6.55, 4.536, 14.499], [1.261, 4.443, 6.475], [1.852, 3.668, 10.642], [0.442, 7.311, 6.416], [2.959, 10.046, 13.35], [1.574, 8.473, 6.682], [0.241, 3.421, 5.674], [9.214, 2.897, 5.99], [7.65, 3.411, 11.032], [8.537, 1.519, 5.331], [8.112, 7.9, 5.998], [5.745, 7.101, 8.756], [7.882, 7.853, 7.619], [10.353, 6.924, 7.867], [9.898, 3.757, 10.098], [9.853, 1.891, 12.064], [0.189, 7.329, 9.455], [9.202, 8.178, 12.093], [7.51, 5.032, 11.292], [0.76, 5.982, 10.166], [7.291, 6.694, 8.608], [4.309, 4.074, 6.904], [2.366, 7.856, 11.891], [2.55, 9.458, 11.894], [3.362, 9.729, 8.414], [4.557, 2.524, 7.216], [8.149, 4.062, 5.606], [8.451, 0.153, 7.48], [8.473, 1.536, 8.348], [9.591, 7.951, 10.486], [3.829, 0.16, 9.663], [7.405, 5.312, 7.76], [1.384, 8.411, 9.297], [3.285, 7.091, 7.98], [7.002, 2.208, 8.418], [9.685, 7.836, 5.564], [2.213, 0.876, 13.931], [9.06, 2.608, 10.842], [7.799, 6.085, 10.05], [8.388, 6.348, 15.369], [6.589, 0.924, 16.832], [6.728, 10.091, 17.639], [2.92, 2.676, 11.322], [8.938, 1.315, 9.856], [1.188, 10.301, 11.487], [4.376, 4.826, 8.338], [10.424, 0.395, 12.386], [6.005, 5.425, 11.841], [2.576, 2.146, 12.875], [0.789, 4.427, 9.703], [0.984, 4.418, 8.095], [3.075, 1.495, 10.215], [4.238, 3.598, 11.496], [9.368, 2.627, 7.588], [6.794, 8.615, 17.052], [7.318, 6.586, 5.433], [1.026, 5.926, 5.838], [5.529, 4.662, 5.978], [1.425, 10.048, 20.58], [3.905, 6.525, 22.846], [6.392, 1.279, 24.605], [3.905, 10.024, 22.848], [6.698, 3.071, 20.492], [6.434, 6.525, 22.648], [1.187, 6.521, 22.669], [5.416, 2.781, 18.938], [6.391, 4.776, 24.603], [3.592, 1.271, 24.666], [6.178, 5.084, 17.32], [8.832, 8.273, 24.669], [1.146, 4.772, 24.626], [6.392, 8.282, 24.598], [9.161, 3.018, 22.854], [0.045, 6.578, 19.088], [6.725, 10.045, 20.627], [4.04, 8.362, 19.233], [2.644, 6.79, 18.672], [2.823, 10.194, 18.816], [10.495, 7.514, 12.925], [6.434, 10.032, 22.644], [2.444, 6.522, 24.249], [8.102, 2.994, 18.919], [1.455, 6.476, 20.53], [9.296, 4.812, 19.286], [10.279, 1.27, 23.149], [9.345, 1.369, 19.333], [7.685, 10.023, 24.233], [2.56, 8.303, 20.659], [1.188, 10.023, 22.668], [9.516, 4.469, 17.197], [5.38, 4.763, 20.886], [2.443, 3.021, 24.248], [2.594, 4.832, 20.401], [10.276, 4.77, 23.151], [7.864, 4.77, 20.735], [7.684, 6.523, 24.236], [2.443, 10.022, 24.249], [9.161, 10.021, 22.852], [0.016, 8.321, 21.006], [7.83, 8.338, 20.754], [6.436, 3.021, 22.646], [1.56, 3.1, 20.533], [4.015, 8.211, 17.117], [5.483, 10.08, 18.874], [7.684, 3.019, 24.235], [3.592, 8.272, 24.665], [5.023, 4.775, 23.13], [4.03, 1.317, 19.402], [6.62, 6.463, 20.483], [1.189, 3.016, 22.667], [3.907, 3.024, 22.85], [9.292, 8.214, 19.379], [5.743, 6.923, 16.641], [4.182, 3.353, 16.403], [5.022, 8.276, 23.127], [5.024, 1.274, 23.129], [3.906, 5.966, 16.215], [1.148, 8.274, 24.626], [8.83, 4.769, 24.667], [7.842, 1.249, 20.749], [10.277, 8.272, 23.151], [0.08, 4.839, 21.01], [5.295, 1.211, 21.009], [2.601, 1.252, 20.874], [1.148, 1.274, 24.626], [8.834, 1.269, 24.668], [0.036, 1.186, 20.995], [9.162, 6.522, 22.857], [3.591, 4.774, 24.664], [5.276, 8.393, 20.954], [8.089, 6.572, 19.001], [2.554, 1.067, 15.471], [2.15, 7.284, 14.749], [1.625, 6.69, 13.182], [9.862, 2.998, 16.264], [3.487, 5.639, 13.002], [0.08, 3.054, 19.221], [8.024, 10.089, 18.756], [1.234, 8.452, 16.804], [1.084, 5.048, 13.396], [2.775, 2.744, 18.846], [4.167, 4.578, 18.463], [1.554, 5.481, 16.619], [2.838, 4.228, 15.073], [9.265, 9.794, 12.33], [8.45, 2.725, 15.289], [7.347, 6.098, 14.032], [10.097, 1.413, 17.215], [5.267, 6.77, 18.96], [6.333, 3.151, 16.342], [1.458, 0.072, 17.053], [0.808, 3.191, 15.291], [0.089, 10.001, 18.998], [2.39, 7.04, 16.808], [0.594, 0.572, 13.866], [5.924, 7.118, 14.639]]}, "structure_after_r2SCAN": {"cell_angstrom": [10.5, 10.5, 30.0], "elements": "Si Si Si O O Si O Si O O O O O Si O Si O Si O O O Si O O Si O O O O O Si Si Si O Si Si O Si O O O O Si O Si O O O O O Si Si O O O Si Si O O O Si O O Si O O O O O O O O Hf O O O Hf O O O O O O O O O O O Hf Hf O O O O Hf O Hf Hf Hf Hf Hf O O O O Hf O Hf O Hf Hf O O O O Hf O O Hf O Hf Hf Hf O O Hf Hf O Hf Hf O O O O Hf O O O O O O O O O O O O W W O O O O O O Dy O Dy O O W O O Dy Dy O O W O O", "tags": "10000010011110101010001000001111110011000001101000111111111011110110100012221221221222211111122111212121121212221121112221122111221221211122122111111111111111111111111111", "positions_angstrom": [[4.465, 5.259, 11.7], [4.351, 6.326, 8.914], [2.448, 8.462, 8.066], [2.838, 4.144, 6.226], [7.627, 9.33, 5.368], [5.653, 1.527, 7.815], [5.274, 0.615, 9.073], [7.677, 0.293, 6.062], [6.146, 0.677, 6.496], [8.005, 7.772, 12.622], [8.547, 5.346, 12.504], [3.932, 6.176, 10.463], [3.885, 9.833, 10.971], [7.079, 5.138, 6.168], [6.786, 4.953, 14.602], [1.261, 4.443, 6.475], [1.901, 3.757, 10.566], [0.442, 7.311, 6.416], [3.069, 10.206, 13.461], [1.574, 8.473, 6.682], [0.241, 3.421, 5.674], [9.214, 2.897, 5.99], [7.685, 3.443, 11.063], [8.537, 1.519, 5.331], [8.112, 7.9, 5.998], [5.745, 7.101, 8.756], [7.882, 7.853, 7.619], [10.353, 6.924, 7.867], [9.905, 3.804, 10.067], [9.952, 2.002, 12.043], [0.19, 7.381, 9.42], [9.327, 8.371, 11.989], [7.556, 5.073, 11.271], [0.726, 6.042, 10.143], [7.291, 6.694, 8.608], [4.309, 4.074, 6.904], [2.594, 7.967, 12.044], [2.681, 9.583, 12.009], [3.362, 9.729, 8.414], [4.557, 2.524, 7.216], [8.149, 4.062, 5.606], [8.451, 0.153, 7.48], [8.473, 1.536, 8.348], [9.605, 8.112, 10.387], [3.842, 0.2, 9.624], [7.405, 5.312, 7.76], [1.412, 8.429, 9.309], [3.285, 7.091, 7.98], [7.002, 2.208, 8.418], [9.685, 7.836, 5.564], [2.351, 1.124, 13.885], [9.096, 2.653, 10.829], [7.853, 6.12, 10.031], [9.238, 6.348, 14.965], [7.027, 1.648, 16.853], [7.122, 10.827, 17.672], [2.987, 2.756, 11.178], [8.951, 1.348, 9.862], [1.295, 10.359, 11.569], [4.376, 4.826, 8.338], [10.546, 0.54, 12.431], [6.067, 5.468, 11.819], [2.647, 2.207, 12.687], [0.789, 4.487, 9.69], [0.984, 4.418, 8.095], [3.096, 1.581, 10.054], [4.313, 3.662, 11.377], [9.368, 2.627, 7.588], [7.155, 9.354, 17.091], [7.318, 6.586, 5.433], [1.026, 5.926, 5.838], [5.529, 4.662, 5.978], [1.819, 10.828, 20.589], [4.32, 7.326, 22.852], [6.807, 2.08, 24.611], [4.32, 10.826, 22.853], [7.104, 3.842, 20.488], [6.85, 7.327, 22.654], [1.602, 7.322, 22.675], [5.812, 3.53, 18.974], [6.806, 5.578, 24.608], [4.008, 2.073, 24.672], [6.542, 5.861, 17.438], [9.247, 9.074, 24.674], [1.562, 5.573, 24.631], [6.807, 9.083, 24.604], [9.577, 3.82, 22.859], [0.433, 7.386, 19.109], [7.114, 10.835, 20.638], [4.414, 9.149, 19.266], [3.017, 7.687, 18.723], [3.19, 10.951, 18.8], [10.647, 7.718, 12.777], [6.849, 10.834, 22.65], [2.859, 7.324, 24.254], [8.48, 3.75, 18.827], [1.86, 7.286, 20.536], [9.71, 5.632, 19.295], [10.694, 2.071, 23.154], [9.749, 2.15, 19.31], [8.1, 10.825, 24.239], [2.976, 9.114, 20.73], [1.604, 10.825, 22.673], [10.033, 5.346, 17.27], [5.774, 5.544, 20.891], [2.859, 3.822, 24.254], [2.979, 5.634, 20.416], [10.692, 5.571, 23.157], [8.254, 5.534, 20.708], [8.1, 7.324, 24.241], [2.859, 10.824, 24.255], [9.576, 10.822, 22.857], [0.423, 9.115, 21.03], [8.227, 9.13, 20.809], [6.852, 3.823, 22.651], [1.947, 3.884, 20.546], [4.329, 8.897, 17.116], [5.868, 10.851, 18.875], [8.1, 3.821, 24.24], [4.007, 9.074, 24.67], [5.438, 5.576, 23.135], [4.404, 2.08, 19.415], [7.007, 7.246, 20.487], [1.604, 3.818, 22.672], [4.322, 3.825, 22.855], [9.676, 9.006, 19.421], [6.136, 7.651, 16.688], [4.666, 4.039, 16.593], [5.437, 9.078, 23.133], [5.439, 2.076, 23.134], [4.351, 6.806, 15.914], [1.563, 9.075, 24.631], [9.246, 5.571, 24.672], [8.25, 2.044, 20.733], [10.693, 9.074, 23.156], [0.483, 5.642, 21.017], [5.693, 1.986, 21.016], [3.007, 2.009, 20.899], [1.563, 2.075, 24.631], [9.249, 2.07, 24.673], [0.441, 1.967, 20.976], [9.577, 7.323, 22.862], [4.006, 5.575, 24.669], [5.672, 9.207, 20.968], [8.468, 7.38, 19.022], [2.732, 1.556, 15.371], [2.019, 6.957, 14.897], [1.671, 6.747, 13.136], [10.38, 3.823, 16.4], [3.64, 5.679, 13.044], [0.45, 3.849, 19.247], [8.414, 10.834, 18.781], [1.613, 8.918, 16.62], [1.088, 5.18, 12.85], [3.162, 3.517, 18.921], [4.489, 5.318, 18.556], [2.452, 5.874, 17.198], [3.36, 4.819, 15.213], [9.367, 9.956, 12.347], [8.95, 3.476, 15.494], [7.807, 6.326, 14.006], [10.649, 2.18, 17.271], [5.635, 7.568, 19.009], [6.826, 3.858, 16.595], [1.786, 0.554, 17.024], [1.241, 4.031, 15.309], [0.478, 10.714, 18.987], [2.862, 7.594, 16.792], [0.729, 0.786, 13.902], [6.761, 7.641, 14.86]]}, "notes_on_the_results": {"known_limit": "Where our DFT code holds a lanthanide's 4f shell in the core, it uses pslibrary's PAW files with an added f projector. That projector was set by agreement with VASP, so a repeat in VASP isn't wholly independent. "}, "run_times": ["melt and quench of 2 cells with the learned potential PET-MAD, 64 runs (170 atoms): 2,054 to 5,430 s each on 4 vCPUs (AMD EPYC, Intel Xeon).", "r²SCAN relaxation in our DFT code, 128 runs (170 atoms): 115 to 960 s each on 16 vCPUs (AMD EPYC, Intel Xeon).", "HSE06 single point in our DFT code, 4 runs (170 atoms): 704 to 1,156 s each on 16 vCPUs (AMD EPYC, Intel Xeon)."]}